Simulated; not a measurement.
{"formula": "NaScIn2F6", "space_group": "R3m", "property": "spin–orbit splittings at the band edges", "method": {"name": "r²SCAN with spin–orbit coupling", "program": "dft", "known_error": "In our tests on 11 semiconductors with no atom heavier than tellurium, r²SCAN's split-off energies were typically 5% under the measured ones (in Carrier and Wei, arXiv:cond-mat/0403409), while its gaps are usually too narrow, and its spin splittings have had only one test against measurement (Sakano et al., arXiv:1205.3005)."}, "notes": ["The bands, and so the gap, were made self-consistent with spin–orbit coupling, with no atom moved.", "Coordinates of k are in the reciprocal axes of the conventional cell.", "The remaining notes are on the crystal's structure and ground state.", "The gap of a halide in r²SCAN is typically 25 to 35% too narrow, by our tests."], "structure": {"cell": {"a": 6.123, "c": 14.894}, "sites": [["Na", "3a", 0, 0, 0], ["Sc", "3a", 0, 0, 0.4951], ["In", "3a", 0, 0, 0.2701], ["In", "3a", 0, 0, 0.7691], ["F", "9b", 0.165, 0.835, 0.5622], ["F", "9b", 0.1868, 0.8132, 0.0727]], "relaxed_in": "r²SCAN", "starting_structure": "a calculated one from the Alexandria database"}, "values": {"r²SCAN_gap_without_the_coupling_eV": 3.53, "r²SCAN_gap_with_the_coupling_eV": 3.52, "valence_top_at": "zone-boundary point k = (0, 0.5, 1)", "conduction_bottom_at": "zone-boundary point k = (0, 0.5, 1)", "valence_spin_splitting_meV": 0, "valence_spin_splitting_coefficient_α_eV_Å": "under 0.05", "conduction_spin_splitting_meV": 0, "conduction_spin_splitting_coefficient_α_eV_Å": "under 0.05"}, "ground_state": {"method": "r²SCAN", "program": "dft", "energy_above_hull_meV_per_atom": 60, "magnetic_order": "none"}, "notes_on_the_results": {"notes": ["Without the coupling, neither edge is a threefold level that lies clear of the other bands, so no split-off energy is given.", "Spins at the valence edge: the band's two branches lie within 1 meV of each other. Near the zone-boundary point k = (0, 0.5, 1) they have no splitting that is linear in k, or one with a coefficient under 0.05 eV Å. The fit gives about 0.019, which is too small to be resolved here.", "Spins at the conduction edge: the band's two branches lie within 1 meV of each other. Near the zone-boundary point k = (0, 0.5, 1) they have no splitting that is linear in k, or one with a coefficient under 0.05 eV Å. The fit gives about 0.029, which is too small to be resolved here.", "The remaining notes are on the crystal's structure and ground state.", "The crystal's relaxation began in space group R3 with 10 atoms in the primitive cell, and ended within 0.03 Å of the higher symmetry of space group R3m."]}, "run_times": {"this_property": ["r²SCAN+SOC single point with band energies (10 atoms, 4×4×4 k-mesh, with a search for the band edges over many further k-points): 28 s on 16 vCPUs (Intel Xeon)."]}}